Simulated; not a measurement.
{"formula": "InGa3Sn2", "space_group": "Cmcm", "property": "relaxed structure and formation energy", "method": {"name": "r²SCAN", "program": "dft", "known_error": "On alloys and other crystals with few anions or none in our tests, it missed measured formation enthalpies by 0.05 eV per atom and volumes by 1.5% on average. Its competing phases and elements may have used any of our builds. Put on one zero, their energies agreed within 0.13 meV per atom in nine of ten, but about one magnetic run in fifty ended in another state."}, "notes": ["A learned potential took the relaxation's first steps, and DFT finished it. No distortion of lower symmetry was looked for, except any that an order of spins or orbitals brings, so the crystal may be unstable against one.", "The values with spin–orbit coupling rest on a further run, with no atom moved. All the others leave it out.", "The hull is built from a list of measured and predicted phases of these elements, in the same method. Most of those were relaxed by a learned potential and then loosely by DFT, which in a few left the potential's cell as it was.", "The states at the Fermi level are averaged over about 0.1 eV.", "A label such as Ga1 counts that element's sites, in the structure's order.", "The formation energy is relative to tetragonal In, α-Ga and grey Sn.", "Our list of phases has no other structure of this formula, so none was compared.", "r²SCAN puts grey tin, the reference for Sn, about 0.1 eV per atom too far below white tin, the metal (against the real difference in Mehl et al., arXiv:2010.07168). So a metal's formation energy can be about 0.1 eV too high for each Sn atom, as our fit to measured intermetallics also finds, with a wide scatter. That changes its energy above the hull only where elemental Sn is a competing phase."], "structure": {"cell": {"a": 13.107, "b": 7.616, "c": 5.725}, "sites": [["In", "4c", 0, 0.3342, 0.25], ["Ga", "4a", 0, 0, 0], ["Ga", "8e", 0.3319, 0, 0], ["Sn", "8g", 0.1659, 0.8324, 0.25]], "relaxed_in": "r²SCAN", "before_relaxation": {"source": "a calculated one from the Alexandria database", "space_group": "Cmcm", "cell": {"a": 13.192, "b": 7.797, "c": 5.783}, "sites": [["In", "4c", 0, 0.3315, 0.25], ["Ga", "4a", 0, 0, 0], ["Ga", "8e", 0.3313, 0, 0], ["Sn", "8g", 0.1656, 0.8306, 0.25]]}}, "values": {"formation_energy_eV_per_atom": 0.105, "energy_above_hull_meV_per_atom": 105, "cohesive_energy_eV_per_atom": 2.8, "band_gap_eV": 0.0, "states_at_fermi_level_per_eV_per_atom": 0.42, "unenhanced_sommerfeld_coefficient_mJ_per_K2_per_mol_of_atoms": 0.98, "density_g_per_cm3": 6.53, "volume_Å3_per_atom": 23.81, "magnetic_order": "none", "formation_energy_with_spin_orbit_eV_per_atom": 0.107, "band_gap_with_spin_orbit_eV": 0.0, "states_at_fermi_level_with_spin_orbit_per_eV_per_atom": 0.41, "dimensions_of_bonding": 3, "is_polar": false, "nearest_neighbours_Å": {"Ga–Ga": 2.86, "Ga–Sn": 2.9, "In–Ga": 2.91}, "neighbours": {"In": "6 Ga (4 at 2.91 and 2 at 2.92 Å)", "Ga1": "2 Ga at 2.86 Å, 4 Sn at 2.90 Å and 2 In at 2.92 Å", "Ga2": "2 Ga at 2.86 Å, 4 Sn (2 at 2.90 and 2 at 2.91 Å) and 2 In at 2.91 Å", "Sn": "6 Ga (4 at 2.90 and 2 at 2.91 Å)"}, "shortest_distances_of_other_pairs_Å": {"In–Sn": 3.81, "In–In": 3.82, "Sn–Sn": 3.82}, "lowest_mixture_of_other_formulas": [{"formula": "Ga", "share_of_atoms": 0.5}, {"formula": "Sn", "share_of_atoms": 0.333}, {"formula": "In", "share_of_atoms": 0.167}], "energy_above_that_mixture_meV_per_atom": 105}, "notes_on_the_results": {"notes": ["No moments survive from a start with parallel spins."]}, "run_times": {"relaxation_and_ground_state": ["The learned potential PET-MAD, first guess at the structure, which DFT may not use (12 atoms): 12 s on 4 vCPUs (AMD EPYC).", "r²SCAN single point, 3 runs (12 atoms): from 18 s (120 k-points, light settings) to 28 s (120 k-points, spin-polarised, light settings) on 4 vCPUs (Intel Xeon), summing to 74 s.", "r²SCAN single point (12 atoms, 336 k-points): 12 s on 16 vCPUs (Intel Xeon).", "r²SCAN relaxation, 2 runs (12 atoms): 23 s (175 k-points, 7 steps) and 24 s (336 k-points, 5 steps) on 16 vCPUs (Intel Xeon).", "r²SCAN single point with band energies (12 atoms, 160 k-points, bands at 151 k-points): 15 s on 16 vCPUs (Intel Xeon).", "r²SCAN single point with density of states (12 atoms, 80 k-points, 640-point k-mesh for the density of states): 10 s on 16 vCPUs (Intel Xeon).", "r²SCAN+SOC single point with density of states (12 atoms, 80 k-points, 640-point k-mesh for the density of states): 63 s on 16 vCPUs (Intel Xeon).", "Together these used 45 vCPU-minutes."]}}